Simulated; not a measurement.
{"formula": "RbKNa2Li12Si4O16", "space_group": "I4/m", "property": "refractive index and optical absorption", "method": {"name": "r²SCAN by independent particles, moved to HSE06's gap, without excitons, local fields, phonons or spin–orbit coupling", "program": "dft", "known_error": "In our tests on 54 crystals with direct gaps over 1.2 eV, it missed the refractive index measured below the gap by 3% on average, while Abbe numbers were about a quarter too high, and absorption near the edge was often only half the measured."}, "notes": ["The onsets share the error of HSE06's gap. In our tests on 19 crystals other than halides to which it gave over 6 eV, HSE06 missed the measured gap, mostly an edge of absorption, by 0.65 eV on average, and was usually too narrow.", "The remaining notes are on the crystal's structure and ground state.", "The gap in r²SCAN is typically 20 to 30% too narrow, by our tests."], "structure": {"cell": {"a": 10.96, "c": 6.287}, "sites": [["Rb", "2a", 0, 0, 0], ["K", "2b", 0, 0, 0.5], ["Na", "4d", 0, 0.5, 0.25], ["Li", "8h", 0.0744, 0.2879, 0], ["Li", "16i", 0.11, 0.7614, 0.2564], ["Si", "8h", 0.2165, 0.577, 0], ["O", "8h", 0.1015, 0.6715, 0], ["O", "8h", 0.1626, 0.4368, 0], ["O", "16i", 0.0905, 0.202, 0.2822]], "relaxed_in": "r²SCAN", "starting_structure": "a calculated one from the Open Quantum Materials Database"}, "values": {"refractive_index_at_long_wavelengths": 1.59, "electronic_permittivity": 2.52, "refractive_index_at_589_nm": 1.6, "refractive_index_at_589_nm_by_polarisation": {"across c": 1.6, "along c": 1.59}, "birefringence_at_long_wavelengths": 0.011, "birefringence_at_589_nm": 0.012, "abbe_number": 68, "onset_of_direct_absorption_at_1_per_μm_eV": 7.35, "onset_above_band_gap_eV": 0.67, "onset_of_direct_absorption_at_10_per_μm_eV": 7.88, "direct_absorption_at_589_nm_per_μm": 0, "efficiency_of_an_ideal_solar_cell_0.5_μm_thick_by_direct_absorption_percent": 0.0}, "ground_state": {"method": "r²SCAN", "program": "dft", "energy_above_hull_meV_per_atom": 0, "magnetic_order": "none"}, "notes_on_the_results": {"notes": ["Every transition is moved up by 1.01 eV, which makes the least direct gap 6.75 eV, as in HSE06. The band gap in HSE06 is 6.68 eV, and without phonons nothing is absorbed between the two.", "The transition across r²SCAN's least direct gap, at Γ, is forbidden or nearly so: its Kane energy 2|p|²/m is under 0.01 eV. The first transition at that point whose mean Kane energy is 1 eV or more lies 0.56 eV higher.", "Direct absorption that is under 1 per μm, but can still matter in a thick piece, begins at the least direct gap of 6.75 eV.", "The polarisations' onsets lie close together: their spread, from where one reaches 1 per μm to where all do, is 0.04 eV.", "Up to 14 eV, the mean ε₂, smoothed by 0.1 eV, has a peak of 3.0 at 10.0 eV."]}, "run_times": {"this_property": ["HSE06 single point with band energies (36 atoms, 3×3×3 k-mesh, bands at 5 k-points): 37 s on 16 vCPUs (Intel Xeon).", "r²SCAN single point with independent-particle optics (36 atoms, 45 k-points, 188 bands, k·p interpolation between the k-points): 70 s on 4 vCPUs (Intel Xeon).", "r²SCAN single point with independent-particle optics (36 atoms, 45 k-points, 1 k-point for the optics, 65 empty bands): 29 s on 4 vCPUs (Intel Xeon).", "Together these used 16 vCPU-minutes."]}}